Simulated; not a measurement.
{"material": "amorphous Ho₀.₇Hf₀.₃O₁.₆₅ on 4H-SiC", "family": "amorphous insulators on GaN and silicon carbide", "design": {"channel": "4H-SiC", "host": "Ho", "guest": "Hf", "share": 0.3, "nitrogen": 0}, "what": "one cell of amorphous Ho₀.₇Hf₀.₃O₁.₆₅", "formula": "Hf11Ho26O61", "method": "Quenched from the melt with the learned potential PET-MAD, which also gave the vibrations, and relaxed with its cell in r²SCAN (our DFT code). The gap with vibrations is from one snapshot, so its difference from the gap at rest is noisy. A gap is at Γ. It passes over one filled level for every 20 anions, and up to as many empty ones that are spread over fewer than ten atoms. The optical permittivity is from r²SCAN in VASP.", "check_against_measurements": {"summary": "Barriers for holes were compared with 18 photoemission values from three groups, mostly of simple oxides on GaN. A change of insulator within one group's values was 0.63 eV off, against 1.03 eV for predicting no change, but among the metal oxides alone it was hardly better than predicting no change. Barriers for electrons failed the same check (1.6 eV off, no better than no change), and oxynitrides, the interface's own dipole and the other properties are unchecked.", "properties": {"barrier for holes": {"bar": "missed, with an error in a change of 0.63 eV, where 0.5 was allowed and predicting no change gives 1.03", "least_change_taken_as_resolved": "0.65 eV"}}, "failed": {"barrier for electrons": "an error in a change of 1.63 eV, against a bar of 0.50 and 1.60 for predicting no change"}}, "known_limit": "Against 12 measured cases on GaN and SiC, ten of this method's conduction edges were within about 0.8 eV, as often high as low. MgO's was about 3 eV too low, and that of an oxide of Al and Ti 1.5 eV too high. So a change in the barrier for electrons between insulators was no better than predicting none. Where our DFT code holds a lanthanide's 4f shell in the core, it uses pslibrary's PAW files with an added f projector. That projector was set by agreement with VASP, so a repeat in VASP isn't wholly independent.", "caveats": ["The learned potential treated Ho as Y. DFT has Ho with its 4f shell in the core, so the edges leave out any 4f levels.", "By our own rule, a cell is partly crystallised if its cations' strongest Bragg peak is over half a perfect crystal's. Glassy ones have 0.15 to 0.4 of it, and some lie between.", "The hybrid's gaps of these glasses can miss those of real films by about 2 eV either way. Silica's is 9.9 eV against a measured 8.9 (Afanas'ev and Stesmans, 2000), and MgO's barriers on GaN are 2.3 eV for holes and 0.1 for electrons, against a measured 1.2 and 2.8 (Supardan and colleagues, 2019)."], "quench_ps": 13.8, "partly_crystallised": false, "density_g_cm3": 8.909, "optical_permittivity_zz": 3.956, "gap_ev": {"r2scan": 4.591, "hse06": 5.591, "dielectric_dependent_pbe0": 6.355, "dielectric_dependent_pbe0_with_vibrations": 6.012}, "cations": {"Hf": {"anions_around": 6.091, "median_bond_angstrom": 2.104}, "Ho": {"anions_around": 6.577, "median_bond_angstrom": 2.273}}, "largest_force_left_ev_angstrom": 0.029, "structure_from_learned_potential": {"lattice_angstrom": [[11.175, 0.0, 0.0], [0.0, 11.175, 0.0], [0.0, 0.0, 11.175]], "sites_fractional": [["Hf", 0.4989, 0.4947, 0.5013], ["O", 0.521, 0.6157, 0.1223], ["O", 0.0537, 0.1628, 0.3309], ["Ho", 0.2409, 0.5838, 0.2823], ["Hf", 0.9347, 0.1171, 0.4656], ["Ho", 0.4246, 0.0814, 0.8137], ["Ho", 0.934, 0.2607, 0.7331], ["Ho", 0.7813, 0.74, 0.991], ["O", 0.8361, 0.0587, 0.3162], ["O", 0.7732, 0.742, 0.3535], ["O", 0.6584, 0.5039, 0.4024], ["Ho", 0.4491, 0.0355, 0.3104], ["O", 0.0458, 0.1937, 0.5844], ["O", 0.1154, 0.8577, 0.6945], ["O", 0.5429, 0.4956, 0.9117], ["Ho", 0.4489, 0.2457, 0.0946], ["Ho", 0.779, 0.5985, 0.5357], ["O", 0.1677, 0.6176, 0.8473], ["Hf", 0.643, 0.482, 0.0681], ["Ho", 0.5978, 0.6655, 0.2966], ["O", 0.8811, 0.4739, 0.659], ["O", 0.9284, 0.7818, 0.1123], ["O", 0.8439, 0.0847, 0.0384], ["O", 0.7727, 0.5844, 0.1428], ["Ho", 0.432, 0.8075, 0.5338], ["Hf", 0.0003, 0.5398, 0.7774], ["O", 0.338, 0.4298, 0.5657], ["O", 0.5519, 0.1955, 0.9315], ["Ho", 0.3753, 0.2361, 0.5454], ["Hf", 0.6536, 0.0959, 0.6249], ["Hf", 0.9209, 0.6673, 0.2641], ["O", 0.9189, 0.5517, 0.4076], ["Ho", 0.7168, 0.926, 0.406], ["O", 0.8415, 0.8849, 0.8658], ["Hf", 0.9314, 0.1483, 0.1828], ["Hf", 0.0679, 0.7768, 0.5443], ["O", 0.5801, 0.6654, 0.5697], ["Ho", 0.9855, 0.9852, 0.9444], ["O", 0.3175, 0.1533, 0.2097], ["O", 0.3241, 0.9094, 0.2078], ["Ho", 0.2489, 0.0193, 0.0618], ["O", 0.3708, 0.6621, 0.6739], ["O", 0.3091, 0.4157, 0.1426], ["O", 0.3599, 0.9328, 0.685], ["O", 0.1484, 0.8725, 0.9527], ["Ho", 0.1825, 0.2898, 0.2345], ["Ho", 0.0864, 0.6979, 0.023], ["O", 0.6347, 0.851, 0.0605], ["O", 0.0982, 0.6092, 0.6133], ["O", 0.5064, 0.3289, 0.4325], ["O", 0.6397, 0.0024, 0.7867], ["O", 0.7513, 0.2204, 0.7152], ["Ho", 0.1825, 0.2749, 0.8561], ["O", 0.0438, 0.1289, 0.8304], ["Ho", 0.9244, 0.4192, 0.0614], ["Ho", 0.1807, 0.0298, 0.6194], ["O", 0.301, 0.0714, 0.4542], ["O", 0.8359, 0.3013, 0.2016], ["O", 0.5853, 0.3628, 0.1769], ["O", 0.3139, 0.4266, 0.8326], ["O", 0.3875, 0.9359, 0.9447], ["O", 0.4175, 0.6106, 0.3833], ["O", 0.0371, 0.5587, 0.1651], ["O", 0.5585, 0.0959, 0.1629], ["O", 0.4273, 0.6995, 0.8963], ["Ho", 0.6618, 0.0375, 0.9997], ["O", 0.1122, 0.398, 0.6887], ["Hf", 0.755, 0.8603, 0.7096], ["Hf", 0.2519, 0.5182, 0.6916], ["O", 0.622, 0.9036, 0.584], ["Ho", 0.6228, 0.3314, 0.8099], ["O", 0.1629, 0.4281, 0.3696], ["Ho", 0.156, 0.9437, 0.3245], ["O", 0.928, 0.6186, 0.9186], ["O", 0.0612, 0.7522, 0.3408], ["O", 0.0676, 0.0161, 0.1405], ["Ho", 0.2761, 0.8072, 0.8114], ["O", 0.2674, 0.6724, 0.1064], ["O", 0.5702, 0.4672, 0.6746], ["Ho", 0.0171, 0.4085, 0.4964], ["O", 0.5353, 0.8526, 0.3511], ["O", 0.0409, 0.9598, 0.4833], ["O", 0.8509, 0.2798, 0.468], ["O", 0.2373, 0.8158, 0.4768], ["O", 0.608, 0.1046, 0.4427], ["O", 0.7531, 0.3959, 0.9557], ["O", 0.6834, 0.7161, 0.796], ["Hf", 0.5342, 0.6231, 0.7642], ["O", 0.002, 0.389, 0.8787], ["O", 0.309, 0.1755, 0.9609], ["Ho", 0.3545, 0.5356, 0.9929], ["O", 0.515, 0.1996, 0.6754], ["O", 0.8187, 0.0179, 0.5781], ["Ho", 0.4454, 0.8006, 0.0743], ["O", 0.2772, 0.1747, 0.7114], ["O", 0.0513, 0.2681, 0.0948], ["Ho", 0.6891, 0.2982, 0.3444], ["O", 0.874, 0.7635, 0.6057]]}, "structure_after_r2scan": {"lattice_angstrom": [[11.198, 0.336, 0.166], [0.336, 11.089, -0.173], [0.166, -0.173, 10.864]], "sites_fractional": [["Hf", 0.5039, 0.4736, 0.4903], ["O", 0.5281, 0.6275, 0.1113], ["O", 0.0178, 0.2339, 0.3466], ["Ho", 0.2389, 0.6221, 0.3323], ["Hf", 0.9221, 0.1179, 0.4608], ["Ho", 0.4275, 0.0755, 0.8072], ["Ho", 0.919, 0.2755, 0.7583], ["Ho", 0.7828, 0.7521, 0.0065], ["O", 0.8302, 0.0706, 0.302], ["O", 0.7667, 0.7281, 0.371], ["O", 0.6601, 0.5032, 0.4041], ["Ho", 0.4531, 0.0366, 0.2934], ["O", 0.0144, 0.2082, 0.5885], ["O", 0.0938, 0.8834, 0.7071], ["O", 0.5378, 0.4854, 0.9073], ["Ho", 0.4457, 0.2529, 0.0891], ["Ho", 0.7733, 0.5744, 0.5454], ["O", 0.1765, 0.6236, 0.8628], ["Hf", 0.6482, 0.4812, 0.0534], ["Ho", 0.6018, 0.656, 0.293], ["O", 0.8911, 0.4622, 0.6665], ["O", 0.9204, 0.7763, 0.1435], ["O", 0.8749, 0.0779, 0.0164], ["O", 0.772, 0.5798, 0.1419], ["Ho", 0.4354, 0.8099, 0.5325], ["Hf", 0.0052, 0.5525, 0.7742], ["O", 0.3574, 0.4111, 0.5765], ["O", 0.5521, 0.1922, 0.9248], ["Ho", 0.3949, 0.2168, 0.5303], ["Hf", 0.6719, 0.0964, 0.6075], ["Hf", 0.9173, 0.6477, 0.2785], ["O", 0.9161, 0.5231, 0.4136], ["Ho", 0.7134, 0.9215, 0.3842], ["O", 0.8185, 0.8865, 0.8614], ["Hf", 0.9427, 0.1471, 0.1703], ["Hf", 0.0386, 0.7871, 0.5573], ["O", 0.6102, 0.7033, 0.6186], ["Ho", 0.9853, 0.9724, 0.8733], ["O", 0.3168, 0.1671, 0.2109], ["O", 0.3341, 0.9221, 0.1907], ["Ho", 0.2334, 0.0351, 0.0614], ["O", 0.3812, 0.6583, 0.6674], ["O", 0.3091, 0.4048, 0.1192], ["O", 0.3442, 0.9302, 0.6797], ["O", 0.1312, 0.8811, 0.9624], ["Ho", 0.18, 0.3157, 0.2274], ["Ho", 0.0835, 0.7048, 0.0422], ["O", 0.634, 0.8817, 0.0639], ["O", 0.1081, 0.6334, 0.629], ["O", 0.4999, 0.3209, 0.3989], ["O", 0.6209, 0.9882, 0.7833], ["O", 0.76, 0.1806, 0.7558], ["Ho", 0.1908, 0.2861, 0.8532], ["O", 0.0637, 0.1347, 0.8112], ["Ho", 0.9248, 0.418, 0.0613], ["Ho", 0.1692, 0.0509, 0.6299], ["O", 0.3029, 0.0547, 0.4477], ["O", 0.8275, 0.2974, 0.1815], ["O", 0.5813, 0.3723, 0.1618], ["O", 0.3217, 0.4296, 0.8359], ["O", 0.3683, 0.9359, 0.9348], ["O", 0.4332, 0.6148, 0.3981], ["O", 0.0338, 0.5427, 0.1641], ["O", 0.5806, 0.1227, 0.1734], ["O", 0.417, 0.7025, 0.8987], ["Ho", 0.687, 0.0478, 0.9738], ["O", 0.1273, 0.4104, 0.6825], ["Hf", 0.7156, 0.8353, 0.7092], ["Hf", 0.2633, 0.5202, 0.6941], ["O", 0.6176, 0.9163, 0.5665], ["Ho", 0.618, 0.3224, 0.8], ["O", 0.1828, 0.4443, 0.3833], ["Ho", 0.1864, 0.9324, 0.3369], ["O", 0.9344, 0.6395, 0.9212], ["O", 0.0485, 0.7315, 0.3695], ["O", 0.0837, 0.0236, 0.1952], ["Ho", 0.2679, 0.8104, 0.8136], ["O", 0.2544, 0.6783, 0.1397], ["O", 0.5973, 0.471, 0.6565], ["Ho", 0.0354, 0.3903, 0.495], ["O", 0.5346, 0.8469, 0.3378], ["O", 0.0521, 0.9713, 0.4834], ["O", 0.7701, 0.2218, 0.5041], ["O", 0.2484, 0.7869, 0.4594], ["O", 0.5844, 0.0962, 0.4319], ["O", 0.7651, 0.3902, 0.9306], ["O", 0.6725, 0.7064, 0.8403], ["Hf", 0.537, 0.6201, 0.7718], ["O", 0.0148, 0.4026, 0.8811], ["O", 0.3122, 0.1755, 0.9547], ["Ho", 0.3481, 0.5468, 0.0019], ["O", 0.5259, 0.2007, 0.6689], ["O", 0.8231, 0.9868, 0.5504], ["Ho", 0.4573, 0.8137, 0.064], ["O", 0.2871, 0.1827, 0.6982], ["O", 0.0616, 0.2587, 0.0816], ["Ho", 0.6735, 0.2477, 0.3071], ["O", 0.8739, 0.7403, 0.6259]]}, "run_times": ["r²SCAN and HSE06 on the channel's crystal in our DFT code (8 atoms): 8 s on 16 vCPUs (Intel Xeon).", "melt, quench and vibrations of the glass with PET-MAD, 6 runs (98 atoms): 1,692 to 2,451 s each on 4 vCPUs (AMD EPYC).", "r²SCAN relaxation of the glass in our DFT code, 6 runs (98 atoms): 206 to 515 s each on 16 vCPUs (Intel Xeon).", "levels of the glass in our DFT code, once with HSE06 and twice with dielectric-dependent PBE0, 6 runs (98 atoms): 301 to 1,038 s each on 16 vCPUs (AMD EPYC, Intel Xeon).", "melt and quench of the insulator on the channel with PET-MAD, 10 runs (270 atoms): 1,234 to 2,832 s each on 16 vCPUs (AMD EPYC).", "r²SCAN relaxation of the stack in our DFT code, 10 runs (366 atoms): 221 to 665 s each on 16 vCPUs (AMD EPYC, Intel Xeon)."]}